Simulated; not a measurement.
{"formula": "Ca3RhO6", "space_group": "R-3", "property": "phonon spectrum", "method": {"name": "harmonic phonons by finite displacements in r²SCAN", "program": "The DFT code for the forces and phonopy 4.13 for the interpolation, with our own scripts for the force constants and sums", "known_error": "In our tests of r²SCAN on magnetic insulators, mostly with a U, the highest optical frequency at Γ, without any longitudinal shift, was typically 1% from the measured one and at worst 35% (17 crystals), and the entropy, which lacks the spins' part, up to 22% too low (4)."}, "notes": ["The force constants are from frozen waves at 4 distinct wavevectors, on a superlattice that is at least 12 Å across.", "The LO–TO splitting is from Born charges and ε∞ found by perturbation theory with PBEsol+U, on the crystal as relaxed in PBEsol+U, with a U of 3.5 eV on Rh, so the longitudinal modes and the highest frequency are less sure than the rest.", "The sums over the modes are given whether or not the crystal survives to each temperature, and leave out anharmonicity, thermal expansion and the spins' part.", "The forces are those of its calculated ferrimagnetic order at 0 K.", "An instability between the calculated wavevectors could be missed, as could a weak one to a uniform strain.", "The Debye temperature is that of a Debye spectrum with the same mean frequency, and can lie far from the usual one, which rests on the sound waves.", "The dispersion's lines are in the reciprocal axes of the conventional cell, and run from Γ up to the wave that doubles the primitive cell. A point with * is interpolated, which is least sure for the lowest branches, and can make a real mode imaginary. At ζ = 0 the longitudinal modes have their shift for that direction.", "Wavevectors q are in the reciprocal axes of the conventional cell.", "The remaining notes are on the crystal's structure and ground state.", "r²SCAN can choose the wrong magnetic order, or give one to a crystal that really has none."], "caution": "The crystal's structure or ground state is in some doubt; see the notes after the results.", "structure": {"cell": {"a": 9.345, "c": 10.866}, "sites": [["Ca", "18f", 0.0431, 0.2699, 0.2023], ["Rh", "3a", 0, 0, 0], ["Rh", "3b", 0, 0, 0.5], ["O", "18f", 0.0265, 0.1857, 0.4029], ["O", "18f", 0.0275, 0.1793, 0.896]], "relaxed_in": "r²SCAN", "starting_structure": "a calculated one from the Alexandria database"}, "values": {"has_imaginary_modes": false, "highest_frequency_cm-1": 683, "optical_frequencies_at_gamma_cm-1": [116, 120, 120, 158, 158, 182, 182, 183, 194, 195, 212, 212, 225, 225, 237, 237, 237, 240, 258, 258, 263, 268, 268, 279, 279, 290, 315, 315, 330, 334, 334, 335, 366, 384, 396, 398, 398, 401, 401, 403, 419, 444, 444, 446, 446, 502, 502, 521, 537, 537, 561, 568, 568, 576, 576, 659, 681], "frequencies_at_zone_boundary_cm-1": {"q = (1/2, 0, 1/2)": [76, 80, 88, 95, 126, 142, 149, 161, 162, 175, 181, 186, 196, 199, 204, 211, 222, 230, 238, 241, 246, 253, 253, 263, 265, 269, 280, 298, 301, 313, 322, 325, 330, 331, 344, 373, 383, 386, 399, 401, 403, 405, 414, 434, 442, 447, 447, 459, 493, 498, 517, 537, 541, 564, 564, 571, 641, 658, 663, 676], "q = (0, 1/2, 1)": [87, 99, 108, 111, 112, 126, 149, 150, 164, 175, 179, 188, 196, 197, 211, 217, 227, 227, 231, 243, 247, 251, 259, 266, 267, 272, 277, 282, 288, 309, 313, 323, 326, 328, 345, 375, 382, 387, 396, 398, 403, 412, 418, 426, 441, 445, 450, 453, 484, 498, 522, 546, 550, 562, 563, 586, 655, 660, 668, 676], "q = (0, 0, 3/2)": [101, 101, 110, 110, 118, 137, 151, 151, 158, 158, 161, 182, 192, 192, 218, 218, 234, 238, 238, 250, 251, 258, 258, 266, 266, 271, 271, 277, 295, 315, 315, 318, 318, 327, 360, 375, 378, 385, 386, 386, 402, 402, 407, 436, 445, 445, 447, 447, 484, 484, 506, 506, 576, 623, 623, 627, 627, 640, 662, 675]}, "dispersion_cm-1": {"(ζ, 0, 0)": {"ζ = 0": [0, 0, 0, 116, 120, 120, 158, 160, 182, 182, 183, 194, 195, 212, 212, 225, 225, 237, 237, 240, 253, 258, 258, 263, 268, 279, 279, 281, 290, 315, 318, 330, 334, 335, 335, 366, 384, 396, 397, 401, 401, 403, 419, 434, 444, 446, 446, 454, 502, 502, 521, 537, 561, 568, 568, 569, 576, 628, 659, 681], "ζ = 3/4*": [87, 95, 98, 115, 127, 133, 142, 151, 163, 168, 177, 180, 190, 201, 207, 214, 223, 227, 237, 241, 252, 257, 262, 264, 266, 270, 279, 285, 297, 312, 315, 323, 325, 327, 349, 375, 380, 390, 391, 399, 402, 409, 414, 427, 441, 445, 448, 451, 488, 492, 514, 521, 547, 576, 595, 602, 642, 655, 663, 677], "ζ = 3/2": [87, 99, 108, 111, 112, 126, 149, 150, 164, 175, 179, 188, 196, 197, 211, 217, 227, 227, 231, 243, 247, 251, 259, 266, 267, 272, 277, 282, 288, 309, 313, 323, 326, 328, 345, 375, 382, 387, 396, 398, 403, 412, 418, 426, 441, 445, 450, 453, 484, 498, 522, 546, 550, 562, 563, 586, 655, 660, 668, 676]}, "(ζ, ζ, 0)": {"ζ = 0": [0, 0, 0, 116, 120, 120, 158, 160, 182, 182, 183, 194, 195, 212, 212, 225, 225, 237, 237, 240, 253, 258, 258, 263, 268, 279, 279, 281, 290, 315, 318, 330, 334, 335, 335, 366, 384, 396, 397, 401, 401, 403, 419, 434, 444, 446, 446, 454, 502, 502, 521, 537, 561, 568, 568, 569, 576, 628, 659, 681], "ζ = 1/3*": [75, 84, 104, 115, 124, 135, 144, 152, 159, 175, 178, 187, 194, 199, 205, 214, 226, 229, 237, 239, 249, 256, 260, 264, 266, 271, 280, 283, 292, 314, 317, 324, 329, 331, 345, 374, 378, 388, 397, 398, 404, 411, 420, 426, 438, 447, 450, 453, 491, 495, 518, 542, 548, 559, 566, 588, 641, 652, 667, 677], "ζ = 1/2": [87, 99, 108, 111, 112, 126, 149, 150, 164, 175, 179, 188, 196, 197, 211, 217, 227, 227, 231, 243, 247, 251, 259, 266, 267, 272, 277, 282, 288, 309, 313, 323, 326, 328, 345, 375, 382, 387, 396, 398, 403, 412, 418, 426, 441, 445, 450, 453, 484, 498, 522, 546, 550, 562, 563, 586, 655, 660, 668, 676]}, "(0, 0, ζ)": {"ζ = 0": [0, 0, 0, 116, 120, 120, 158, 158, 182, 182, 183, 194, 195, 212, 212, 225, 225, 237, 237, 240, 241, 258, 258, 268, 268, 279, 279, 290, 292, 315, 315, 330, 334, 334, 335, 379, 393, 396, 397, 397, 401, 401, 403, 434, 444, 444, 446, 446, 502, 502, 532, 537, 537, 568, 568, 576, 576, 641, 659, 681], "ζ = 3/4*": [66, 66, 104, 120, 128, 128, 148, 148, 166, 176, 176, 190, 190, 192, 196, 223, 223, 232, 232, 241, 256, 256, 259, 264, 264, 281, 284, 284, 300, 313, 313, 324, 327, 327, 349, 375, 391, 391, 391, 402, 402, 404, 411, 428, 441, 441, 451, 451, 491, 491, 519, 519, 538, 573, 573, 627, 627, 649, 660, 682], "ζ = 3/2": [101, 101, 110, 110, 118, 137, 151, 151, 158, 158, 161, 182, 192, 192, 218, 218, 234, 238, 238, 250, 251, 258, 258, 266, 266, 271, 271, 277, 295, 315, 315, 318, 318, 327, 360, 375, 378, 385, 386, 386, 402, 402, 407, 436, 445, 445, 447, 447, 484, 484, 506, 506, 576, 623, 623, 627, 627, 640, 662, 675]}}, "density_of_states": {"bin_width_cm-1": 40, "percent_of_modes": [0, 2, 5, 6, 9, 10, 12, 7, 7, 8, 8, 6, 5, 4, 4, 2, 5, 0]}, "mean_frequency_cm-1": 335, "mean_frequency_by_element_cm-1": {"Ca": 227, "Rh": 263, "O": 401}, "debye_temperature_of_the_mean_frequency_K": 642, "widest_gap_cm-1": 24, "branch_groups": [{"branches": 29, "range_cm-1": [0, 302], "kinetic_energy_percent": {"Ca": 55, "O": 31, "Rh": 14}}, {"branches": 19, "range_cm-1": [309, 459], "kinetic_energy_percent": {"O": 84}}, {"branches": 11, "range_cm-1": [483, 668], "kinetic_energy_percent": {"O": 91}}, {"branches": 1, "range_cm-1": [675, 683], "kinetic_energy_percent": {"O": 98}}], "zero_point_energy_meV_per_atom": 62.2, "vibrational_free_energy_meV_per_atom": {"50 K": 62, "100 K": 61, "200 K": 53, "298 K": 37, "600 K": -49, "1000 K": -220}, "vibrational_entropy_J_per_K_mol_atoms": {"50 K": 0.8, "100 K": 4.0, "200 K": 12.0, "298 K": 19.2, "600 K": 34.5, "1000 K": 46.7}, "isochoric_heat_capacity_J_per_K_mol_atoms": {"50 K": 2.2, "100 K": 7.5, "200 K": 15.8, "298 K": 19.8, "600 K": 23.4, "1000 K": 24.4}, "isochoric_specific_heat_at_298_K_J_per_g_K": 0.619, "mean_on_site_force_constant_N_per_m": {"Ca": 138, "Rh": 595, "O": 172}, "rms_displacement_along_one_axis_at_298_K_Å": {"Ca": 0.081, "Rh": 0.063, "O": 0.086}, "rms_displacement_along_one_axis_at_0_K_Å": {"Ca": 0.047, "Rh": 0.031, "O": 0.057}, "rms_displacement_by_axis_at_298_K_Å": {"Ca": {"c": 0.087, "perpendicular to c": 0.078}, "Rh": {"c": 0.066, "perpendicular to c": 0.061}, "O": {"c": 0.09, "perpendicular to c": 0.084}}}, "ground_state": {"method": "r²SCAN", "program": "dft", "energy_above_hull_meV_per_atom": 35, "magnetic_order": "ferrimagnetic"}, "notes_on_the_results": {"notes": ["The optical frequencies at Γ are without the shift of the longitudinal modes, which takes none above the highest.", "The zone's boundary is listed only where a wave doubles the cell. The softest mode there has 40% of its kinetic energy on Ca, 34% on Rh and 26% on O.", "The remaining notes are on the crystal's structure and ground state.", "Without a U, the gap in r²SCAN of a compound with moments on an open d shell can be several times too narrow.", "The ground state leaves out spin–orbit coupling, which is strong on Rh, and can change or remove the moments, and with them the order and any gap."]}, "run_times": {"this_property": ["r²SCAN single point, 96 runs (spin-polarised): from 20 s (20 atoms, 256 k-points) to 2.8 min (40 atoms, 128 k-points) on 16 vCPUs, summing to 3.2 h.", "PBEsol+U single point (20 atoms, 54 k-points, spin-polarised): 14 s on 4 vCPUs (AMD EPYC).", "PBEsol+U single point (20 atoms, 160 k-points, spin-polarised): 8 s on 16 vCPUs (Intel Xeon).", "PBEsol+U relaxation (20 atoms, 81 k-points, spin-polarised, 5 steps): 16 s on 16 vCPUs (AMD EPYC).", "PBEsol+U single point with band energies, 3 runs (20 atoms, 160 k-points, spin-polarised): from 13 s (bands at 15 k-points) to 22 s (bands at 80 k-points) on 16 vCPUs (AMD EPYC), summing to 55 s.", "PBEsol+U DFPT permittivity and Born charges with their ground state (20 atoms, 160 k-points, further k-points of its own for the field's response, spin-polarised): 1.9 min on 16 vCPUs (AMD EPYC).", "phonopy, phonon spectrum and thermal properties from given force constants (20 atoms): 6 s on 4 vCPUs (Intel Xeon).", "phonopy, phonon density of states from given force constants (20 atoms): 2 s on 4 vCPUs (Intel Xeon).", "phonopy, phonon dispersion from given force constants (20 atoms): 1 s on 4 vCPUs (Intel Xeon).", "Together these used 52 vCPU-hours."]}}